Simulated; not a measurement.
{"formula": "MnPd5S", "space_group": "P4/mmm", "property": "altermagnetism and spin splitting", "method": {"name": "r²SCAN", "program": "dft", "known_error": "Its classing of a given order agreed with a second analysis for all 137 antiferromagnets in our tests, so it is as sure as the calculated order and structure."}, "notes": ["The remaining notes are on the crystal's structure and ground state.", "r²SCAN can give a metal moments that are too large, or that the real one lacks, and can choose the wrong order."], "structure": {"cell": {"a": 3.936, "c": 6.856}, "sites": [["Mn", "1a", 0, 0, 0], ["Pd", "1c", 0.5, 0.5, 0], ["Pd", "4i", 0, 0.5, 0.2867], ["S", "1d", 0.5, 0.5, 0.5]], "relaxed_in": "r²SCAN", "starting_structure": "a calculated one, made by putting other elements into a structure from the Materials Project or the Crystallography Open Database and relaxing it with the learned potential PET-OMat"}, "values": {"is_altermagnet": false, "largest_spin_moment_within_a_sphere_μB": 4.31}, "ground_state": {"method": "r²SCAN", "program": "dft", "energy_above_hull_meV_per_atom": 0, "magnetic_order": "antiferromagnetic"}, "notes_on_the_results": {"notes": ["In the calculated order, spins are parallel out to 5.57 Å, and opposed in all of the Mn–Mn pairs at 6.86 Å and in none at 7.87 Å. The real crystal's pattern can be another.", "It isn't an altermagnet, since a translation takes one spin's atoms to the other's, which makes the two spins' bands the same at every k-point. None of the orders that were searched is one."]}}